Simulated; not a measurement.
{"formula": "La2PdZn3Ge4", "space_group": "P-4m2", "property": "Bader charges", "method": {"name": "r²SCAN, with Bader's analysis of the density", "program": "our DFT code", "known_error": "In our tests on over 100 crystals, our DFT code's and VASP's mean charges of an element differed by 0.01 e in the median, and by about 0.3 e at most, in perchlorates, where our DFT code's match a calculation with all the electrons."}, "notes": ["Sites are numbered by element in the order of the structure's list, and are given only where an element's atoms differ by 0.05 e or more.", "A Bader charge is not an oxidation state: in a salt it's usually smaller, and in an alloy it also counts how the atoms share the space.", "Our own script averages the atoms' charges, and gives any maximum of the density on a bond between two like atoms of a non-metal or metalloid to those atoms.", "Electrons between the atoms, as in an electride, count as an atom's unless the density has a maximum there."], "structure": {"cell": {"a": 4.345, "c": 10.381}, "sites": [["La", "2g", 0, 0.5, 0.2456], ["Pd", "1a", 0, 0, 0], ["Zn", "1b", 0.5, 0.5, 0], ["Zn", "2g", 0, 0.5, 0.6322], ["Ge", "1c", 0.5, 0.5, 0.5], ["Ge", "1d", 0, 0, 0.5], ["Ge", "2g", 0, 0.5, 0.8678]], "relaxed_in": "r²SCAN", "starting_structure": "a calculated one from the Alexandria database"}, "values": {"mean_charges_e": {"La": 1.53, "Pd": -0.71, "Zn": 0.04, "Ge": -0.62}, "charges_of_unlike_sites_e": {"Zn1": 0.18, "Zn2": -0.03, "Ge1": -0.58, "Ge2": -0.57, "Ge3": -0.66}, "mean_basin_volumes_Å3": {"La": 22.5, "Pd": 20.3, "Zn": 15.3, "Ge": 21.2}}, "ground_state": {"method": "r²SCAN", "program": "our DFT code", "energy_above_hull_meV_per_atom": 31, "magnetic_order": "none"}, "run_times": {"this_property": ["Our DFT code, r²SCAN single point with Bader charges (10 atoms, 432 k-points): 37 s on 4 vCPUs (AMD EPYC)."]}}